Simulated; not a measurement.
{"formula": "Cu2InGaTe4", "space_group": "I-4", "property": "surface energy and band edges", "of": {"face": "(1 0 1)", "terminations": ["Te, with In at 0.78 Å beneath it as cut", "Cu, with Te at 0.78 Å beneath it as cut"]}, "method": {"name": "r²SCAN+rVV10 on a slab, with HSE06 for the band edges that are marked so", "program": "dft", "known_error": "In our tests on ten faces, ionisation energies were on average 0.4 eV off in HSE06 and 0.8 in r²SCAN, and up to 1.1 and 1.7 too low (MgO), and seven faces' affinities 0.3 and 0.4 eV off on average, and up to 0.9 and 1.2; the surface energy is untested."}, "notes": ["The cut breaks 7.2 Cu–Te (2.56 to 2.57 Å) and 2.4 In–Te (2.80 Å) bonds per nm², for the two new faces together.", "The slab's two sides differ, so its energy and stress are their means, and any pair of numbers is in the order of the terminations.", "The slab is bare and stoichiometric. A learned potential (PET-OMat) chose its cut and starting positions, from which r²SCAN+rVV10 relaxed it, with its middle held. A reconstruction may have been missed.", "The remaining notes are on the crystal's structure and ground state.", "r²SCAN+rVV10 puts Cu's and Ag's filled d levels too high, so such a compound's gap is typically 0.6 to 1.1 eV too narrow, and can close.", "With spin–orbit coupling a gap in r²SCAN+rVV10 is usually too narrow, so it needn't be nearer the real one than the gap without."], "caution": "Some of these results are doubtful; see the notes after them.", "structure": {"cell": {"a": 6.096, "c": 12.202}, "sites": [["Cu", "2a", 0, 0, 0], ["Cu", "2c", 0, 0.5, 0.25], ["In", "2b", 0, 0, 0.5], ["Ga", "2d", 0, 0.5, 0.75], ["Te", "8g", 0.2273, 0.2377, 0.1299]], "relaxed_in": "r²SCAN+rVV10", "starting_structure": "a calculated one from the Materials Project", "slab": {"atoms": 32, "thickness_A": 21.8, "surface_cell": {"a": 6.1, "b": 7.47, "gamma": 114.1}}}, "values": {"mean_surface_energy_J_per_m2": 0.55, "ionisation_energy_eV": [4.81, 4.78], "electron_affinity_eV": [4.17, 4.14], "ionisation_energy_hse06_eV": [5.15, 5.14], "electron_affinity_hse06_eV": [3.93, 3.92], "mean_tensile_surface_stress_averaged_over_directions_N_per_m": 0.2, "outer_atoms_move_out_from_slab_middle_A": [{"Te": 0.01}, {"Cu": -1.12}]}, "ground_state": {"method": "r²SCAN+rVV10", "program": "dft", "energy_above_hull_meV_per_atom": 4, "magnetic_order": "none"}, "notes_on_the_results": {"notes": ["Relaxing forms new Cu–Cu bonds of 2.85 Å.", "It moves Cu atoms by up to 1.4 Å, so the values are of a face that has rearranged, and may no longer end as it was cut.", "The values leave out spin–orbit coupling, which takes the crystal's gap from 0.64 to 0.45 eV, and can move both band edges.", "Another cut of this face gives 0.53 J/m², as the mean of its two sides."]}, "run_times": {"this_property": ["The learned potential PET-OMat, first guess at the structure, which DFT may not use (8 atoms): 8 s on 4 vCPUs (Intel Xeon).", "The learned potential PET-OMat, screening and relaxations of candidate slabs, 3 runs (at most 128 atoms): from 92 s (1 face) to 4.6 min (14 faces) on 16 vCPUs, summing to 7.8 min.", "r²SCAN+rVV10 single point, 21 runs: from 14 s (24 atoms, 9 k-points, cell with vacuum) to 5.4 min (64 atoms, 45 k-points, cell with vacuum) on 16 vCPUs, summing to 24 min.", "r²SCAN+rVV10 single point (8 atoms, 150 k-points): 38 s on 4 vCPUs (AMD EPYC).", "r²SCAN+rVV10 single point, 3 runs: from 12 s (8 atoms, 128 k-points) to 2.7 min (24 atoms, 16 k-points, cell with vacuum) on 4 vCPUs, summing to 3.7 min.", "r²SCAN+rVV10 relaxation in a fixed cell (24 atoms, 9 k-points, cell with vacuum, 5 steps): 94 s on 4 vCPUs (AMD EPYC 9R45).", "r²SCAN+rVV10 relaxation in a fixed cell, 7 runs (cell with vacuum): from 36 s (24 atoms, 12 k-points, 5 steps) to 6.3 min (64 atoms, 8 k-points, 17 steps) on 16 vCPUs (AMD EPYC), summing to 12 min.", "r²SCAN+rVV10 single point with band energies, 4 runs (cell with vacuum): from 61 s (32 atoms, 20 k-points, bands at 20 k-points) to 3.2 min (64 atoms, 15 k-points, bands at 17 k-points) on 16 vCPUs (AMD EPYC), summing to 7.4 min.", "r²SCAN+rVV10 single point with band energies (8 atoms, 75 k-points, bands at 1 k-point): 11 s on 4 vCPUs (AMD EPYC).", "HSE06 single point with band energies (8 atoms, 75 k-points, bands at 3 k-points): 53 s on 16 vCPUs (AMD EPYC).", "HSE06 single point, 4 runs (cell with vacuum): from 61 s (24 atoms, 9 k-points) to 5.5 min (48 atoms, 6 k-points) on 16 vCPUs (AMD EPYC), summing to 9.1 min.", "Together these used 17 vCPU-hours.", "These runs were for 5 cuts of its faces together."]}}